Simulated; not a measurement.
{"formula": "Mg2Cr3VS8", "space_group": "R-3m", "property": "phonon spectrum", "method": {"name": "harmonic phonons by finite displacements in r²SCAN", "program": "The DFT code for the forces and phonopy 4.13 for the interpolation, with our own scripts for the force constants and sums", "known_error": "In our tests of r²SCAN on magnetic insulators, mostly with a U, the highest optical frequency at Γ, without any longitudinal shift, was typically 1% from the measured one and at worst 35% (17 crystals), and the entropy, which lacks the spins' part, up to 22% too low (4)."}, "notes": ["The force constants are from frozen waves at 6 distinct wavevectors, on a superlattice that is at least 14 Å across.", "Its magnetic state has less symmetry than its space group, as has any distortion that comes with it, which can split modes, and where it makes two kinds of one named point, the softer is listed.", "The LO–TO splitting is from Born charges and ε∞ found by perturbation theory with PBEsol+U, on the crystal as relaxed in PBEsol+U, with a U of 2.8 eV on Cr and 2.4 eV on V, so the longitudinal modes and the highest frequency are less sure than the rest.", "The optical frequencies at Γ are without the shift of the longitudinal modes.", "The sums over the modes are given whether or not the crystal survives to each temperature, and leave out anharmonicity, thermal expansion and the spins' part.", "An instability between the calculated wavevectors could be missed, as could a weak one to a uniform strain.", "The Debye temperature is that of a Debye spectrum with the same mean frequency, and can lie far from the usual one, which rests on the sound waves.", "The dispersion's lines are in the reciprocal axes of the conventional cell, and run from Γ up to the wave that doubles the primitive cell. A point with * is interpolated, which is least sure for the lowest branches, and can make a real mode imaginary. At ζ = 0 the longitudinal modes have their shift for that direction. The moments make some equivalent directions unlike. Each line is only one of those, and its indices don't say which.", "Wavevectors q are in the reciprocal axes of the conventional cell.", "The remaining notes are on the crystal's structure and ground state.", "r²SCAN can choose the wrong magnetic order, or give one to a crystal that really has none."], "caution": "The crystal's structure or ground state is in some doubt; see the notes after the results.", "values": {"has_imaginary_modes": false, "highest_frequency_cm-1": 412, "optical_frequencies_at_gamma_cm-1": [124, 125, 130, 131, 150, 153, 185, 185, 186, 189, 198, 222, 222, 227, 242, 244, 266, 280, 281, 281, 286, 290, 291, 291, 294, 296, 299, 303, 303, 306, 308, 362, 374, 376, 379, 380, 382, 382, 383], "highest_longitudinal_frequency_at_gamma_cm-1": 403, "frequencies_at_zone_boundary_cm-1": {"q = (0, 0, 3/2)": [39, 62, 94, 105, 120, 132, 147, 154, 167, 168, 171, 193, 217, 217, 220, 237, 237, 246, 248, 250, 266, 270, 271, 274, 278, 278, 281, 289, 289, 291, 297, 300, 314, 318, 366, 371, 376, 377, 379, 381, 385, 410], "q = (1/2, 0, 1/2)": [68, 68, 102, 111, 118, 142, 156, 160, 166, 168, 175, 191, 216, 216, 220, 237, 238, 238, 242, 247, 261, 270, 272, 278, 281, 283, 290, 292, 297, 301, 308, 309, 314, 319, 357, 370, 373, 375, 375, 382, 388, 412], "q = (0, 1/2, 1)": [71, 90, 105, 108, 123, 148, 154, 154, 160, 166, 184, 190, 195, 209, 221, 236, 237, 238, 241, 246, 260, 266, 270, 271, 275, 277, 277, 286, 296, 300, 314, 315, 329, 332, 351, 354, 367, 368, 376, 380, 401, 404]}, "dispersion_cm-1": {"(ζ, 0, 0)": {"ζ = 0": [0, 0, 0, 124, 125, 130, 132, 150, 155, 185, 185, 186, 189, 198, 222, 222, 227, 242, 244, 266, 280, 281, 281, 287, 290, 291, 291, 294, 296, 299, 303, 304, 308, 329, 362, 374, 376, 379, 380, 382, 383, 402], "ζ = 3/4*": [58, 81, 105, 114, 120, 127, 134, 147, 164, 171, 177, 196, 210, 222, 227, 233, 235, 242, 244, 246, 252, 264, 271, 276, 283, 285, 288, 291, 295, 297, 299, 303, 313, 332, 357, 372, 373, 374, 379, 381, 389, 405], "ζ = 3/2": [93, 93, 99, 105, 133, 138, 151, 160, 163, 167, 189, 191, 204, 207, 228, 234, 238, 243, 243, 244, 260, 266, 271, 271, 278, 278, 281, 282, 295, 306, 308, 311, 329, 332, 350, 355, 368, 373, 376, 379, 398, 401]}, "(ζ, ζ, 0)": {"ζ = 0": [0, 0, 0, 124, 126, 130, 133, 150, 154, 185, 185, 186, 189, 198, 222, 222, 227, 242, 244, 268, 280, 281, 281, 286, 290, 291, 291, 295, 299, 299, 303, 304, 307, 327, 362, 374, 377, 379, 382, 382, 383, 400], "ζ = 1/3*": [78, 102, 105, 109, 122, 134, 141, 159, 162, 174, 187, 189, 218, 221, 223, 228, 232, 237, 243, 244, 254, 264, 272, 274, 281, 284, 289, 291, 297, 301, 302, 304, 324, 332, 353, 364, 369, 373, 376, 378, 395, 405], "ζ = 1/2": [93, 93, 99, 105, 133, 138, 151, 160, 163, 167, 189, 191, 204, 207, 228, 234, 238, 243, 243, 244, 260, 266, 271, 271, 278, 278, 281, 282, 295, 306, 308, 311, 329, 332, 350, 355, 368, 373, 376, 379, 398, 401]}, "(0, 0, ζ)": {"ζ = 0": [0, 0, 0, 124, 125, 130, 131, 151, 153, 185, 186, 186, 189, 198, 222, 222, 227, 242, 244, 268, 280, 281, 281, 286, 290, 291, 291, 294, 296, 299, 303, 306, 308, 331, 363, 374, 378, 379, 382, 382, 383, 399], "ζ = 3/4*": [27, 38, 94, 113, 119, 125, 139, 140, 162, 173, 176, 188, 205, 207, 229, 231, 237, 244, 245, 254, 268, 274, 277, 278, 283, 287, 290, 292, 295, 299, 299, 301, 309, 329, 363, 376, 377, 378, 379, 382, 383, 404], "ζ = 3/2": [39, 62, 94, 105, 120, 132, 147, 154, 167, 168, 171, 193, 217, 217, 220, 237, 237, 246, 248, 250, 266, 270, 271, 274, 278, 278, 281, 289, 289, 291, 297, 300, 314, 318, 366, 371, 376, 377, 379, 381, 385, 410]}}, "density_of_states": {"bin_width_cm-1": 25, "percent_of_modes": [0, 1, 2, 2, 6, 6, 7, 5, 5, 13, 8, 16, 8, 3, 8, 8, 2]}, "mean_frequency_cm-1": 251, "mean_frequency_by_element_cm-1": {"Mg": 264, "Cr": 231, "V": 213, "S": 260}, "debye_temperature_of_the_mean_frequency_K": 482, "widest_gap_cm-1": 13, "branch_groups": [{"branches": 34, "range_cm-1": [0, 336], "kinetic_energy_percent": {"S": 55, "Cr": 25, "Mg": 12}}, {"branches": 8, "range_cm-1": [349, 412], "kinetic_energy_percent": {"S": 67, "Mg": 25}}], "zero_point_energy_meV_per_atom": 46.7, "vibrational_free_energy_meV_per_atom": {"50 K": 47, "100 K": 45, "200 K": 34, "298 K": 13, "600 K": -89, "1000 K": -284}, "vibrational_entropy_J_per_K_mol_atoms": {"50 K": 1.2, "100 K": 5.5, "200 K": 15.7, "298 K": 23.9, "600 K": 40.2, "1000 K": 52.6}, "isochoric_heat_capacity_J_per_K_mol_atoms": {"50 K": 3.0, "100 K": 10.2, "200 K": 18.9, "298 K": 21.9, "600 K": 24.1, "1000 K": 24.6}, "isochoric_specific_heat_at_298_K_J_per_g_K": 0.597, "mean_on_site_force_constant_N_per_m": {"Mg": 113, "Cr": 186, "V": 161, "S": 143}, "rms_displacement_along_one_axis_at_298_K_Å": {"Mg": 0.095, "Cr": 0.081, "V": 0.087, "S": 0.088}, "rms_displacement_along_one_axis_at_0_K_Å": {"Mg": 0.056, "Cr": 0.042, "V": 0.045, "S": 0.05}, "rms_displacement_by_axis_at_298_K_Å": {"Mg": {"c": 0.095, "perpendicular to c": 0.094}, "Cr": {"c": 0.083, "perpendicular to c": 0.081}, "V": {"c": 0.079, "perpendicular to c": 0.091}, "S": {"c": 0.087, "perpendicular to c": 0.089}}}, "structure": {"cell": {"a": 7.219, "c": 17.659}, "sites": [["Mg", "6c", 0, 0, 0.3754], ["Cr", "9d", 0.5, 0, 0.5], ["V", "3a", 0, 0, 0], ["S", "6c", 0, 0, 0.2375], ["S", "18h", 0.1509, 0.8491, 0.0883]], "relaxed_in": "r²SCAN", "starting_structure": "a calculated one from the Materials Project"}, "ground_state": {"method": "r²SCAN", "program": "dft", "energy_above_hull_meV_per_atom": 19, "magnetic_order": "ferromagnetic", "kind_of_order_is_decided_in_this_method": false}, "notes_on_the_results": {"notes": ["The zone's boundary is listed only where a wave doubles the cell. The softest mode there has 55% of its kinetic energy on S and 44% on Cr, and moves the atoms mostly perpendicular to c. S moves furthest.", "The forces are those of its calculated ferromagnetic order at 0 K.", "The remaining notes are on the crystal's structure and ground state.", "The magnetic order is undecided, since an order that lay near or below parallel spins in rougher runs has no final run on this structure.", "A distortion to a lower symmetry strains the crystal by up to 0.6% and shifts atoms by up to 0.02 Å, which is averaged out in the structure that is given.", "Without a U, the gap in r²SCAN of a compound with moments on an open d shell can be several times too narrow."]}, "run_times": {"this_property": ["r²SCAN single point, 120 runs (spin-polarised): from 31 s (14 atoms, 6×6×6 k-mesh) to 3.9 min (28 atoms, 108 k-points) on 16 vCPUs, summing to 5.0 h.", "PBEsol+U single point, 2 runs (28 atoms, 24 k-points, spin-polarised): 41 to 52 s each on 4 vCPUs (AMD EPYC).", "PBEsol+U single point, 2 runs (spin-polarised): 10 s (14 atoms, 144 k-points) and 38 s (28 atoms, 120 k-points) on 16 vCPUs.", "PBEsol+U search for the lowest filling of the orbitals (28 atoms, 4 k-points, spin-polarised, light settings): 3.3 min on 4 vCPUs (AMD EPYC).", "PBEsol+U relaxation, 2 runs (28 atoms, spin-polarised): 24 s (81 k-points, 2 steps) and 35 s (32 k-points, 6 steps) on 16 vCPUs (AMD EPYC).", "PBEsol+U single point with band energies, 2 runs (14 atoms, 144 k-points, spin-polarised): 14 s (bands at 5 k-points) and 25 s (bands at 141 k-points) on 16 vCPUs (AMD EPYC).", "PBEsol+U DFPT permittivity and Born charges with their ground state (14 atoms, 96 k-points, further k-points of its own for the field's response, spin-polarised): 2.4 min on 16 vCPUs (AMD EPYC).", "phonopy, phonon spectrum and thermal properties from given force constants (14 atoms): 5 s on 4 vCPUs (AMD EPYC).", "phonopy, phonon density of states from given force constants (14 atoms): 3 s on 4 vCPUs (AMD EPYC).", "phonopy, phonon dispersion from given force constants (14 atoms): 2 s on 4 vCPUs (AMD EPYC).", "Together these used 81 vCPU-hours."]}}